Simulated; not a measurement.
{"formula": "PdRhVS4", "space_group": "Imma", "property": "electric field gradients and quadrupole couplings", "method": {"name": "r²SCAN", "program": "dft", "known_error": "In our tests on 74 crystals, none a known magnet or with a U, 83 quadrupole couplings lay typically 10% from the measured ones, but small ones can be far off, and in four salts with nearly degenerate d orbitals Fe's Mössbauer splittings were mostly 1.6 to 3 times too large."}, "notes": ["The gradients are for atoms at rest. Vzz is the tensor's principal value of largest size. A coupling is the size of eQVzz/h, for the isotope's tabulated quadrupole moment Q (Stone, IAEA, INDC(NDS)-0833, 2021). A site's number counts its element's sites in the structure's order.", "The gradients are those of the magnetic state, whose order, uneven filling of the orbitals or slight distortion can give a site a gradient or an asymmetry that the structure's symmetry forbids. Where it makes a site's atoms differ, the largest is given. An NQR line leaves out the hyperfine field of that order, which would split it.", "The remaining notes are on the crystal's structure and ground state.", "Without a U, r²SCAN can turn an insulating sulfide or selenide with moments into a metal, as r²SCAN did GaV₄S₈ in our tests, though most such metals had no gap in HSE06 either.", "r²SCAN can give a metal moments that are too large, or that the real one lacks, and can choose the wrong order."], "caution": "Some of these results are doubtful; see the notes after them.", "structure": {"cell": {"a": 6.814, "b": 7.241, "c": 9.935}, "sites": [["Pd", "4e", 0, 0.25, 0.6303], ["Rh", "4a", 0, 0, 0], ["V", "4c", 0.25, 0.25, 0.25], ["S", "8h", 0, 0.0198, 0.24], ["S", "8i", 0.2272, 0.25, 0.0083]], "relaxed_in": "r²SCAN", "starting_structure": "a calculated one from the Alexandria database"}, "values": {"sites": {"Pd": {"Vzz_1e21_V_per_m2": null}, "Rh": {"Vzz_1e21_V_per_m2": -2.49, "asymmetry": 0.59}, "V": {"Vzz_1e21_V_per_m2": -2.94, "asymmetry": 0.94, "Vzz_axis": "along c (towards a neighbouring S)", "isotope": "51V", "quadrupole_coupling_size_MHz": 3.69, "highest_NQR_line_MHz": 0.716}, "S1": {"Vzz_1e21_V_per_m2": 6.66, "asymmetry": 0.46, "isotope": "33S", "quadrupole_coupling_size_MHz": 11.2, "highest_NQR_line_MHz": 5.79}, "S2": {"Vzz_1e21_V_per_m2": -7.1, "asymmetry": 0.36, "isotope": "33S", "quadrupole_coupling_size_MHz": 11.9, "highest_NQR_line_MHz": 6.08}}}, "ground_state": {"method": "r²SCAN", "program": "dft", "energy_above_hull_meV_per_atom": 87, "magnetic_order": "ferromagnetic"}, "notes_on_the_results": {"notes": ["In 10²¹ V/m², Vzz comes out as +1.94 (asymmetry 0.69) at Pd. That isn't given as a value, since it's what is left of large parts that cancel, on which our codes have disagreed.", "By Löwdin's projections, V's d orbitals hold 3.69 electrons, and dxy + dx²−y² − (dxz + dyz)/2 − dz² is −0.22, with z along the axis of Vzz. These counts move charge from anions to cations, so they compare only between sites with like neighbours, and to about 0.03 electron. A positive imbalance makes Vzz more positive, but uneven p orbitals, which aren't counted, often outweigh it.", "At Rh, S1 and S2, a coarser mesh of k-points may change the gradient by up to a quarter, or by 0.04 × 10²¹ V/m² where it is small.", "Where the asymmetry is near 1, Vzz's sign and axis say little."]}, "run_times": {"this_property": ["r²SCAN single point with electric field gradients, 2 runs (14 atoms, spin-polarised): 44 s (384 k-points) and 80 s (10×10×10 k-mesh) on 16 vCPUs.", "r²SCAN single point (14 atoms, 384 k-points, spin-polarised): 27 s on 16 vCPUs (AMD EPYC).", "Together these used 40 vCPU-minutes."]}}